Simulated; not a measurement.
{"formula": "Ba2ZrTiO6", "space_group": "Fm-3m", "property": "point defect", "of": {"defect": "La on Ba's site"}, "method": {"name": "HSE06 supercell at one k-point, with the atoms held where r²SCAN left them after a search in PBEsol, and corrected for its size", "program": "VASP 6.6.1, with our DFT code for the band gap and the permittivities, and pydefect 0.10.1 for the correction", "known_error": "Twenty donors' levels were 0.13 eV from measured ones on average, but the eight deeper than 0.1 eV were 0.3 off and the worst 1.2."}, "notes": ["Charges from +1 to −1 were calculated, in a supercell of 60 atoms whose images lie 10.0 Å apart. There, at one mean-value k-point, away from Γ, VASP relaxed seven defect structures with PBEsol, and then, with r²SCAN, the best at each charge that the defect held. A relaxation stops, often at its first step in the second functional, once it is predicted to gain under 4 meV more in the first or 8 meV in the second, and that gain is counted. One that runs out of steps may have up to 50 meV left. The size correction (after Kumagai and Oba) uses a static permittivity of 130.", "Only the nearest neighbours are listed, so longer bonds may be left out.", "In such a compound of Ti, HSE06's gap may be too wide as well as too narrow, and the levels' depths err with it.", "The remaining notes are on the crystal's structure and ground state.", "The gap in r²SCAN is typically 20 to 30% too narrow, by our tests."], "caution": "Some of these results are doubtful; see the notes after them.", "structure": {"cell": {"a": 8.191}, "sites": [["Ba", "8c", 0.25, 0.25, 0.25], ["Zr", "4a", 0, 0, 0], ["Ti", "4b", 0.5, 0.5, 0.5], ["O", "24e", 0.2573, 0, 0]], "relaxed_in": "r²SCAN", "starting_structure": "a calculated one from the Open Quantum Materials Database"}, "values": {"host_band_gap_eV": 3.87, "stable_charges": [1, 0], "further_charges_may_be_stable": true, "transition_levels": [{"charges": "+1/0", "above_valence_band_eV": 3.79, "below_conduction_band_eV": 0.08}]}, "ground_state": {"method": "r²SCAN", "program": "our DFT code", "energy_above_hull_meV_per_atom": 1, "magnetic_order": "none"}, "notes_on_the_results": {"notes": ["VASP then ran HSE06 on two of the defect's structures and on the perfect cell, with the atoms held. Those are the states that were stable in r²SCAN or might become so, and the hybrid hasn't tested any other charge. The valence-band top is the perfect cell's highest level, moved by r²SCAN's step from its k-point to the true top, and the gap of 3.9 eV is HSE06's by our DFT code.", "As the Fermi level rises through the gap, the defect's charge goes from +1 to 0. (+1/0) lies 3.79 eV above the valence-band top and 0.08 eV below the conduction-band bottom. No negative state was found to be stable in the gap (but no starting structure put a second electron into the first one's distortion).", "Counting from the valence-band top, the study from r²SCAN's energies, in the same gap, has (+1/0) at 3.80 eV. That study's energy at a charge of 0 isn't plain r²SCAN's, whose self-interaction tends to spread a carrier. The trapped electron's energy is taken from its orbital, as calculated in the same structure without that carrier.", "At a charge of +1, it has 12 O at 2.77 to 2.84 Å, where Ba had 12 O at 2.90 Å. At a charge of 0, with one unpaired electron and 84% of the atoms' spin on one Ti, it has 12 O at 2.71 to 2.86 Å, where Ba had 12 O at 2.90 Å.", "Where La has a partly filled d or f shell, its levels are less sure, since its structures and spins are r²SCAN's, and a hybrid too can misplace such a shell. At a charge of −1 the extra electrons spread widely from each of the search's usual starting structures that settled in PBEsol, whose conduction band lies too low. So three distorted starting structures were relaxed again at a k-point where that band lies 0.11 eV higher. None gave a settled structure with those electrons localised in the gap. A DX centre isn't ruled out."]}, "run_times": {"this_property": ["Our DFT code, r²SCAN single point (10 atoms, 4×4×4 k-mesh): 6 s on 4 vCPUs (AMD EPYC).", "Our DFT code, HSE06 single point (10 atoms, 4×4×4 k-mesh): 10 s on 16 vCPUs (AMD EPYC).", "Our DFT code, r²SCAN single point with band energies (10 atoms, 5×5×5 k-mesh, bands at 4 k-points): 5 s on 4 vCPUs (AMD EPYC).", "Our DFT code, r²SCAN DFPT Γ-point phonons, permittivity and Born charges with their ground state (10 atoms, 5×5×5 k-mesh, further k-points of its own for the field's response): 14 s on 16 vCPUs (AMD EPYC).", "pydefect, finite-size charge corrections, 11 runs: 2 to 4 s each on 4 vCPUs, summing to 34 s.", "Its runs, timed or not, include those on the perfect crystal, and the semilocal search for the defect's structures."]}}